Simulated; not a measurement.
{"formula": "Y3Ag2Zn", "space_group": "P4/mmm", "property": "orbital make-up of the electronic states", "method": {"name": "r²SCAN, with Löwdin's projections of the states", "program": "our DFT code", "known_error": "In our tests on 61 crystals, our DFT code and VASP agreed within 0.05 eV on a centre and 1 point on a share nine times in ten, but another choice of orbitals often changes a share by 10 to 60% of itself, and typically moves a centre by 0.1 eV, or by 0.3 for an early metal's d and 0.7 for a metal's p."}, "notes": ["Our DFT code projects the states on free atoms' orbitals, made orthogonal by Löwdin's method, and our own script averages over energy, so counts and shares are approximate.", "A shell's centre is the mean energy of the middle 80% of its filled states, over all its element's atoms, and its marks are the means around their 10% and 90% points. Its count includes its share of the bonds, so a formally empty shell has one too.", "In our tests against measurement (in arXiv:1505.05245 and arXiv:2007.11150), r²SCAN put the d states of Zn and Cd 1.6 to 3.2 eV too high.", "Energies are from the Fermi level, and states are counted down to −12 eV, or −17 for Y 4d and Zn 3d. A shell may have gaps between its marks, so its centre is a mean and needn't be a level. Weight in a distant band can pull a mark far out, and the centre too.", "Densities of states are of both spins, and are converged to about 5%, except beside narrow peaks and in dips. Those at the Fermi level are averaged over about 0.1 eV, so beside a steep edge they take in its tail.", "The rest of the states lies in shells that aren't named, such as most elements' outer s, or in no orbital, as between the atoms. Most metals' empty p shells aren't projected on, so their neighbours' counts and shares take in part of that weight.", "The d shell of Y is wide enough to take in part of the neighbours' states, so its weight in the filled states and at the Fermi level can be too high."], "values": {"filled_shells": {"Y 4d": {"electrons_per_atom": 2.3, "centre_eV": -1.85, "lower_mark_eV": -5.1, "upper_mark_eV": -0.3}, "Ag 4d": {"electrons_per_atom": 9.7, "centre_eV": -5.27, "lower_mark_eV": -5.6, "upper_mark_eV": -4.8}, "Zn 3d": {"electrons_per_atom": 9.9, "centre_eV": -7.2, "lower_mark_eV": -7.3, "upper_mark_eV": -7.1}}, "states_at_the_fermi_level_per_eV_per_atom": 0.63, "mean_states_per_eV_per_atom_in_ranges_from_the_fermi_level": {"−1.5 to 0 eV": 0.61, "−0.3 to 0 eV": 0.56, "0 to 0.3 eV": 0.77, "0 to 1.5 eV": 0.81}, "shares_at_the_fermi_level_percent": {"Y 4d": 69, "Ag 4d": 3, "the rest": 28}, "states_at_the_fermi_level_per_eV_per_atom_of_its_element": {"Y 4d": 0.86, "Ag 4d": 0.049, "Zn 3d": 0.017}}, "structure": {"cell": {"a": 3.602, "c": 10.82}, "sites": [["Y", "1a", 0, 0, 0], ["Y", "2g", 0, 0, 0.3388], ["Ag", "2h", 0.5, 0.5, 0.1712], ["Zn", "1d", 0.5, 0.5, 0.5]], "relaxed_in": "r²SCAN", "starting_structure": "a calculated one from the Alexandria database"}, "ground_state": {"method": "r²SCAN", "program": "our DFT code", "energy_above_hull_meV_per_atom": 0, "magnetic_order": "none"}, "notes_on_the_results": {"notes": ["Within 1.5 eV of the Fermi level the density of states, per eV and atom and averaged over about 0.1 eV, is highest (1.49) at +0.55 eV. It stays above half of that from +0.08 to +0.78 eV. Within 1.5 eV of the Fermi level it is lowest (0.14) at +1.00 eV."]}, "run_times": {"this_property": ["Our DFT code, r²SCAN single point with density of states (6 atoms, 400 k-points, 1,944-point k-mesh for the density of states): 36 s on 4 vCPUs (AMD EPYC)."]}}